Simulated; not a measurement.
{"formula": "UCoAl4", "space_group": "P-62m", "property": "vacancy", "of": {"defect": "Co vacancy", "charge": 0}, "method": {"name": "r²SCAN supercell, relaxed in a fixed cell", "program": "dft", "known_error": "In 25 pure metals the vacancy's energy was 0.3 eV from the measured one on average and up to 1.1 eV off; no alloy or metallic compound was checked, and of magnetic compounds only two oxides, whose O vacancies were 0.3 and 0.9 eV too high."}, "notes": ["An element's sites are numbered in the order in which the structure lists them.", "The values leave out spin–orbit coupling.", "The remaining notes are on the crystal's structure and ground state.", "r²SCAN puts the magnetic metals Cr, Fe and Co too low in energy beside many of their compounds, so one that has been made can seem unstable, most of all where that element is among its competing phases.", "A partly filled 5f shell has several states in r²SCAN, and a calculation can end in one that is up to 0.1 eV per atom above the lowest, with another gap and another ranking of the magnetic orders. In our tests, r²SCAN's volumes for metals with moments on uranium ran from 4% too small to 7% too large.", "DFT can miss strong correlation in the 5f bands of uranium, so the real states at the Fermi level may be quite different.", "r²SCAN can give a metal moments that are too large, or that the real one lacks, and can choose the wrong order."], "caution": "The crystal's structure or ground state is in some doubt; see the notes after the results.", "structure": {"cell": {"a": 9.13, "c": 4.103}, "sites": [["U", "3f", 0.4062, 0, 0], ["Co", "1a", 0, 0, 0], ["Co", "2c", "1/3", "2/3", 0], ["Al", "3f", 0.7446, 0, 0], ["Al", "3g", 0.1663, 0, 0.5], ["Al", "6k", 0.1845, 0.7039, 0.5]], "relaxed_in": "r²SCAN", "starting_structure": "a measured one from the Crystallography Open Database"}, "values": {"formation_energy_with_its_atom_put_in_its_element_eV": null, "element_as": null, "change_of_net_moment_muB": null}, "ground_state": {"method": "r²SCAN", "program": "dft", "energy_above_hull_meV_per_atom": 25, "magnetic_order": "antiferromagnetic"}, "notes_on_the_results": {"notes": ["Its energy isn't settled. Its run on the final, finer k-points didn't finish, which leaves only its energy on the relaxation's. In a supercell of 108 atoms that repeats every 12.3 Å, the calculation gave 1.08 eV for the vacancy on Co2, against ferromagnetic fcc Co (space group Fm-3m, lower in r²SCAN than its usual form). The cell's net moment changed by 1.01 μB. A lone vacancy's energy in this crystal may be very different, so nothing here counts as a value. A learned potential (PET-OMat) gave DFT its first guess.", "The remaining notes are on the crystal's structure and ground state.", "The ground state's moments on uranium are the spins alone, without the orbital moments that spin–orbit coupling brings. The real moments on uranium, and their order, may be quite different, and in many such metals they vanish."]}, "run_times": {"this_property": ["The learned potential PET-OMat, relaxations of a supercell with a vacancy (107 atoms, 2 defect positions): 80 s on 16 vCPUs (AMD EPYC).", "r²SCAN relaxation in a fixed cell, 3 runs (3×3×3 k-mesh, spin-polarised): from 46 min (107 atoms, 6 steps) to 64 min (108 atoms, 4 steps) on 16 vCPUs, summing to 2.6 h.", "r²SCAN single point, 3 runs (spin-polarised): from 60 s (36 atoms, 81 k-points) to 37 min (107 atoms, 3×3×3 k-mesh) on 16 vCPUs, summing to 43 min.", "r²SCAN single point (107 atoms, 3×3×3 k-mesh, spin-polarised): 39 min on 32 vCPUs (Intel Xeon).", "r²SCAN single point, with its SCF unconverged (107 atoms, 108 k-points, spin-polarised): 4.3 h on 16 vCPUs (AMD EPYC).", "r²SCAN single point, out of memory (107 atoms, 108 k-points, spin-polarised): 2 s on 32 vCPUs (Intel Xeon).", "r²SCAN single point, unfinished (107 atoms, 108 k-points, spin-polarised): 5.0 h on 16 vCPUs (AMD EPYC).", "Together these used 223 vCPU-hours.", "Its runs, timed or not, include those on the perfect crystal, but not any shared ones behind its element's energy."]}}